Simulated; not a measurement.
{"formula": "Pd3Zn", "space_group": "Pm-3m", "property": "electric field gradients and quadrupole couplings", "method": {"name": "r²SCAN", "program": "our DFT code", "known_error": "In our tests on 74 crystals, 83 quadrupole couplings of various elements lay typically 10% from the measured ones, and within 25% four times in five, though small ones can be far off."}, "notes": ["The gradients are for atoms at rest. Vzz is the tensor's principal value of largest size. A coupling is the size of eQVzz/h, for the isotope's tabulated quadrupole moment Q (Stone, IAEA, INDC(NDS)-0833, 2021).", "The gradient at Pd is what is left of large parts that cancel. In our repeats of gradients over 0.3 × 10²¹ V/m² that passed our other checks, our DFT code's and VASP's sizes differed by over a quarter at 3 of 36 sites of Pd and 12 of 55 of Pt."], "structure": {"cell": {"a": 3.872}, "sites": [["Pd", "3c", 0, 0.5, 0.5], ["Zn", "1a", 0, 0, 0]], "relaxed_in": "r²SCAN", "starting_structure": "a calculated one from the Materials Project"}, "values": {"sites": {"Pd": {"Vzz_1e21_V_per_m2": -1.04, "asymmetry": 0.0, "Vzz_axis": "along ⟨100⟩", "isotope": "105Pd", "quadrupole_coupling_size_MHz": 16.6, "highest_NQR_line_MHz": 4.97}, "Zn": {"Vzz_1e21_V_per_m2": 0.0}}}, "ground_state": {"method": "r²SCAN", "program": "our DFT code", "energy_above_hull_meV_per_atom": 47, "magnetic_order": "none"}, "notes_on_the_results": {"notes": ["Among the atoms of Pd, Vzz lies along 3 different directions.", "By Löwdin's projections, Pd's d orbitals hold 9.43 electrons, and dxy + dx²−y² − (dxz + dyz)/2 − dz² is +0.05, with z along the axis of Vzz. These counts move charge from anions to cations, so they compare only between sites with like neighbours, and to about 0.03 electron. A positive imbalance makes Vzz more positive, but uneven p orbitals, which aren't counted, often outweigh it.", "The remaining notes are on the crystal's structure and ground state.", "Another structure of this formula, one from the Materials Project in space group I4/mmm, lies 23 meV per atom below the crystal."]}, "run_times": {"this_property": ["Our DFT code, r²SCAN single point with electric field gradients, 2 runs (4 atoms): 20 s (6,912 k-points) and 36 s (19,652 k-points) on 4 vCPUs (Intel Xeon).", "Our DFT code, r²SCAN single point (4 atoms, 3,456 k-points): 14 s on 4 vCPUs (Intel Xeon).", "Together these used 4.7 vCPU-minutes."]}}